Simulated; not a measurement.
{"material": "amorphous Y₀.₈Si₀.₂O₁.₆ on monolayer MoSe₂", "family": "amorphous insulators on monolayer channels", "design": {"channel": "MoSe2", "host": "Y", "guest": "Si", "share": 0.2, "nitrogen": 0}, "what": "one periodic stack of amorphous Y₀.₈Si₀.₂O₁.₆ and monolayer MoSe₂, with two interfaces", "formula": "Mo12Y36H8O76Se24Si9", "method": "A stack is periodic, with one perfect trigonal prismatic sheet of 12 formula units between the two faces of a film of the insulator. The film was melted and quenched alone by the learned potential PET-MAD, with every mass set to 25 u, and four hydrogens on each face, which extra anions balance (two H₂O in an oxide). Restraints kept it within 21 Å, the anions apart, and each hydrogen on an anion near its face. That potential, with D3's dispersion, laid the sheet on the film and set the stack's height. Then r²SCAN+rVV10 relaxed its atoms for up to about eight steps at Γ, and r²SCAN at one other k-point lined up the sheet and the film's middle by the potentials at their atoms. The insulator's edges are medians over 6 cells of the glass alone, which PET-MAD quenched and r²SCAN relaxed. They are from PBE0 with 1/ε∞ of exact exchange, in one snapshot of PET-MAD's zero-point and 300 K vibrations. The sheet is cut from the 2H crystal, as r²SCAN+rVV10 relaxes that. Its edges are the free sheet's in HSE06, each moved as spin–orbit coupling moves r²SCAN's. The code is our DFT code, but for the crystal, the spin–orbit shifts and the glass's ε∞, which are VASP's.", "check_against_measurements": {"summary": "This method failed its check, against 20 barriers for holes by photoemission on MoS₂ and WS₂ of one or more layers. A change of insulator was 1.31 eV off (root mean square), where 0.5 was allowed and predicting no change gives 1.28. The values were 1.0 eV off, and the worst, one each of TiO₂ and ZnO, 2.5 eV. Three changes of channel on silica were 0.95 eV off, against 0.57. Six conduction edges by internal photoemission were from 0.4 eV too low to 1.4 eV too high. These figures are from before hydrogen was tethered to the anions in the melt. The channel's gap, which the barrier for electrons subtracts, is unchecked, as are the density, the permittivity and the bonds.", "properties": {}}, "caveats": ["The barriers rest on the dipoles of the film's faces, which the potential and the assumed amount of hydrogen set, and the standard errors leave that out. The potential feels no long-range field, and nothing keeps a film unpolarised. So a stack's barriers are for the film's middle, between faces whose own can differ by 2 eV. An insulator that is grown on a sheet may meet it quite differently, and its screening of the sheet's gap isn't included.", "A stack has a gap if r²SCAN gives it over 0.3 eV at its one k-point. The others are averaged in, and the mean is unsound if they are the majority.", "By our own rule, a cell is partly crystallised if its cations' strongest Bragg peak is over half a perfect crystal's. Glassy ones have 0.15 to 0.4 of it, and some lie between.", "The hybrid's gaps of these glasses can miss those of real films by about 2 eV either way. Silica's is 9.9 eV against a measured 8.9 (Afanas'ev and Stesmans, 2000).", "The quick quench leaves defects in some films, such as molecules of water, or silicon with under four anions."], "this_stack": {"electron_barrier_ev": 2.784, "hole_barrier_ev": 1.689, "r2scan_gap_at_one_k_point_ev": 1.986}, "mean_of_all_stacks": {"electron_barrier_ev": 2.972, "hole_barrier_ev": 1.5, "percent_with_a_gap": 100.0}, "partly_crystallised": false, "strongest_bragg_peak_of_the_cations": 0.227, "closest_pair_across_without_hydrogen": {"atoms": "Se–O", "angstrom": 2.96}, "hydrogens_on_no_anion": 0, "oxygens_with_two_or_more_hydrogens": 0, "silicons_with_under_four_anions": 0, "quench_ps": 14.4, "structure_from_learned_potential": {"lattice_angstrom": [[11.46, 0.0, 0.0], [-5.73, 9.924, 0.0], [0.0, 0.0, 24.871]], "sites_fractional": [["Mo", 0.1795, 0.679, 0.0715], ["Se", 0.8447, 0.3458, 0.0053], ["Se", 0.8476, 0.3471, 0.1379], ["Mo", 0.3445, 0.012, 0.0726], ["Se", 0.0114, 0.6798, 0.0055], ["Se", 0.0127, 0.6782, 0.1388], ["Mo", 0.1783, 0.1791, 0.0723], ["Se", 0.8475, 0.8497, 0.0061], ["Se", 0.8446, 0.8468, 0.1388], ["Mo", 0.3469, 0.5137, 0.0704], ["Se", 0.0123, 0.1793, 0.0054], ["Se", 0.0133, 0.182, 0.1388], ["Mo", 0.5128, 0.8464, 0.0722], ["Se", 0.1792, 0.5141, 0.0037], ["Se", 0.1822, 0.5135, 0.1364], ["Mo", 0.5106, 0.3453, 0.0725], ["Se", 0.1782, 0.0114, 0.0059], ["Se", 0.1781, 0.013, 0.1393], ["Mo", 0.6792, 0.6823, 0.0711], ["Se", 0.3446, 0.3438, 0.0056], ["Se", 0.3448, 0.3473, 0.1382], ["Mo", 0.8462, 0.0147, 0.0727], ["Se", 0.5135, 0.6817, 0.0041], ["Se", 0.5122, 0.679, 0.1379], ["Mo", 0.6783, 0.1794, 0.0727], ["Se", 0.346, 0.8462, 0.0063], ["Se", 0.345, 0.8449, 0.1388], ["Mo", 0.8459, 0.513, 0.0717], ["Se", 0.5118, 0.1797, 0.0068], ["Se", 0.5107, 0.1787, 0.139], ["Mo", 0.0118, 0.8466, 0.0727], ["Se", 0.6777, 0.5118, 0.0058], ["Se", 0.6792, 0.5161, 0.137], ["Mo", 0.0142, 0.3473, 0.0712], ["Se", 0.6791, 0.0142, 0.0059], ["Se", 0.6788, 0.0131, 0.1391], ["Y", 0.6836, 0.481, 0.8741], ["Si", 0.4103, 0.2909, 0.5919], ["O", 0.566, 0.2584, 0.8566], ["O", 0.3938, 0.1843, 0.5441], ["Y", 0.4234, 0.8474, 0.3219], ["O", 0.7813, 0.7002, 0.8967], ["Y", 0.2007, 0.6529, 0.8255], ["O", 0.3288, 0.6068, 0.6044], ["O", 0.7123, 0.1941, 0.507], ["O", 0.057, 0.9424, 0.3018], ["O", 0.5611, 0.8192, 0.3728], ["O", 0.7957, 0.076, 0.57], ["O", 0.6675, 0.3583, 0.2422], ["O", 0.2506, 0.5097, 0.5098], ["O", 0.8752, 0.1523, 0.6626], ["Y", 0.6258, 0.751, 0.4401], ["O", 0.2428, 0.7904, 0.6511], ["Y", 0.2559, 0.8836, 0.7326], ["O", 0.4232, 0.9891, 0.4849], ["Y", 0.5493, 0.1979, 0.4674], ["O", 0.8609, 0.89, 0.7072], ["O", 0.4571, 0.3001, 0.3358], ["Y", 0.7689, 0.4816, 0.6396], ["O", 0.1575, 0.95, 0.416], ["O", 0.2681, 0.68, 0.7354], ["O", 0.3213, 0.3276, 0.7649], ["O", 0.0226, 0.1205, 0.7586], ["Si", 0.9763, 0.962, 0.7538], ["Y", 0.9635, 0.2664, 0.7382], ["O", 0.9238, 0.2105, 0.3931], ["Si", 0.3037, 0.9351, 0.8703], ["O", 0.1526, 0.4045, 0.6776], ["O", 0.5033, 0.7167, 0.5165], ["O", 0.7687, 0.2443, 0.7695], ["O", 0.4526, 0.0177, 0.9012], ["O", 0.002, 0.6371, 0.474], ["O", 0.3729, 0.2316, 0.429], ["O", 0.7923, 0.5322, 0.3694], ["Y", 0.7401, 0.029, 0.3685], ["O", 0.3446, 0.5836, 0.8366], ["Si", 0.4289, 0.3661, 0.3888], ["O", 0.812, 0.8183, 0.56], ["O", 0.7887, 0.6906, 0.4455], ["Si", 0.7224, 0.5348, 0.4254], ["O", 0.8897, 0.0723, 0.2881], ["Si", 0.3461, 0.6501, 0.5405], ["O", 0.5106, 0.9745, 0.7226], ["O", 0.1891, 0.7913, 0.8941], ["Y", 0.2562, 0.0806, 0.3475], ["O", 0.3931, 0.0207, 0.3174], ["O", 0.1352, 0.906, 0.5295], ["O", 0.8344, 0.323, 0.3083], ["O", 0.7468, 0.2717, 0.6177], ["O", 0.9731, 0.3775, 0.4685], ["O", 0.8697, 0.9166, 0.3655], ["O", 0.3034, 0.7625, 0.5333], ["Y", 0.7022, 0.6863, 0.7422], ["O", 0.6236, 0.0244, 0.2891], ["Y", 0.3744, 0.2394, 0.8303], ["Y", 0.8876, 0.16, 0.4879], ["O", 0.4616, 0.4355, 0.8799], ["Y", 0.0155, 0.2917, 0.3071], ["O", 0.5051, 0.9885, 0.606], ["Y", 0.8618, 0.3781, 0.3962], ["O", 0.4259, 0.4312, 0.569], ["Y", 0.2077, 0.8055, 0.4609], ["Y", 0.1085, 0.5772, 0.6582], ["Y", 0.8208, 0.9384, 0.6279], ["O", 0.3509, 0.8931, 0.8146], ["O", 0.0549, 0.4467, 0.2445], ["O", 0.0341, 0.6413, 0.3202], ["Y", 0.2078, 0.0968, 0.4865], ["Y", 0.9889, 0.7684, 0.8583], ["Y", 0.9349, 0.7555, 0.3518], ["O", 0.1162, 0.9683, 0.7337], ["O", 0.8975, 0.5492, 0.8687], ["O", 0.3289, 0.0482, 0.6604], ["Si", 0.1611, 0.6247, 0.3385], ["O", 0.721, 0.9625, 0.459], ["Y", 0.4528, 0.7922, 0.6754], ["Y", 0.1613, 0.3906, 0.4375], ["O", 0.1125, 0.1679, 0.3395], ["Y", 0.5463, 0.1378, 0.6676], ["O", 0.7093, 0.6237, 0.6621], ["Y", 0.5792, 0.9594, 0.5313], ["O", 0.9736, 0.5914, 0.5933], ["O", 0.9812, 0.3278, 0.5777], ["O", 0.5645, 0.4964, 0.4161], ["O", 0.9027, 0.8605, 0.8037], ["O", 0.8423, 0.666, 0.2703], ["O", 0.713, 0.5286, 0.7881], ["Y", 0.6135, 0.6334, 0.587], ["Y", 0.5665, 0.1047, 0.799], ["Y", 0.8858, 0.4819, 0.783], ["O", 0.7359, 0.5365, 0.5575], ["O", 0.0705, 0.4487, 0.7885], ["Y", 0.2022, 0.378, 0.5908], ["Y", 0.5913, 0.2085, 0.3094], ["Si", 0.9804, 0.0231, 0.3218], ["O", 0.5054, 0.6596, 0.7252], ["O", 0.0633, 0.713, 0.7863], ["Y", 0.9241, 0.7257, 0.5331], ["O", 0.7267, 0.4174, 0.4596], ["O", 0.9164, 0.4841, 0.697], ["Si", 0.8466, 0.2116, 0.6086], ["Y", 0.8879, 0.4977, 0.257], ["Y", 0.8788, 0.4377, 0.5275], ["O", 0.2562, 0.2283, 0.6193], ["O", 0.2668, 0.658, 0.2896], ["O", 0.4238, 0.1492, 0.758], ["O", 0.6137, 0.8142, 0.6229], ["O", 0.6523, 0.1848, 0.3904], ["O", 0.0973, 0.4736, 0.3647], ["O", 0.2386, 0.0303, 0.8607], ["Y", 0.3053, 0.5052, 0.7503], ["Y", 0.2973, 0.9345, 0.5869], ["O", 0.3252, 0.4195, 0.386], ["O", 0.1063, 0.2127, 0.4934], ["Y", 0.2651, 0.1724, 0.7051], ["O", 0.252, 0.7396, 0.3834], ["O", 0.5245, 0.3169, 0.6367], ["H", 0.7735, 0.6741, 0.2515], ["H", 0.1466, 0.5242, 0.2462], ["H", 0.6093, 0.3863, 0.2262], ["H", 0.6934, 0.0325, 0.2649], ["H", 0.7449, 0.7593, 0.8932], ["H", 0.4944, 0.1171, 0.8989], ["H", 0.3925, 0.5459, 0.8554], ["H", 0.4248, 0.4347, 0.9148]]}, "structure_after_r2scan": {"lattice_angstrom": [[11.46, 0.0, 0.0], [-5.73, 9.924, 0.0], [0.0, 0.0, 24.871]], "sites_fractional": [["Mo", 0.1878, 0.6843, 0.0791], ["Se", 0.8545, 0.3513, 0.0117], ["Se", 0.8537, 0.3507, 0.1453], ["Mo", 0.3546, 0.0175, 0.079], ["Se", 0.0209, 0.6846, 0.0121], ["Se", 0.0205, 0.6837, 0.1462], ["Mo", 0.1877, 0.1843, 0.0793], ["Se", 0.857, 0.8544, 0.0117], ["Se", 0.8538, 0.8513, 0.1455], ["Mo", 0.3561, 0.5189, 0.0777], ["Se", 0.0221, 0.1853, 0.0122], ["Se", 0.0219, 0.1862, 0.1463], ["Mo", 0.5212, 0.8512, 0.0785], ["Se", 0.188, 0.5188, 0.0114], ["Se", 0.1911, 0.5184, 0.1444], ["Mo", 0.5216, 0.3513, 0.0792], ["Se", 0.1881, 0.0176, 0.0122], ["Se", 0.188, 0.0177, 0.1461], ["Mo", 0.6888, 0.6866, 0.0773], ["Se", 0.3542, 0.3496, 0.0124], ["Se", 0.3551, 0.3525, 0.1457], ["Mo", 0.8556, 0.0193, 0.0791], ["Se", 0.5217, 0.6861, 0.0106], ["Se", 0.5222, 0.6849, 0.1449], ["Mo", 0.6874, 0.1848, 0.0788], ["Se", 0.3534, 0.8502, 0.0124], ["Se", 0.3551, 0.8509, 0.146], ["Mo", 0.8541, 0.5178, 0.0785], ["Se", 0.521, 0.1851, 0.0125], ["Se", 0.5208, 0.1841, 0.1461], ["Mo", 0.021, 0.8513, 0.0792], ["Se", 0.6873, 0.5167, 0.0113], ["Se", 0.6882, 0.5217, 0.1443], ["Mo", 0.0218, 0.3521, 0.0788], ["Se", 0.6883, 0.0186, 0.012], ["Se", 0.6878, 0.0179, 0.1454], ["Y", 0.6734, 0.4764, 0.8664], ["Si", 0.4065, 0.2868, 0.5886], ["O", 0.5542, 0.2498, 0.8517], ["O", 0.3871, 0.1773, 0.5417], ["Y", 0.4289, 0.8468, 0.3163], ["O", 0.7753, 0.6932, 0.8949], ["Y", 0.2031, 0.6507, 0.8213], ["O", 0.3275, 0.6018, 0.5995], ["O", 0.7043, 0.1891, 0.507], ["O", 0.0485, 0.9426, 0.3074], ["O", 0.5709, 0.8271, 0.3672], ["O", 0.7887, 0.066, 0.5683], ["O", 0.6626, 0.383, 0.2512], ["O", 0.2464, 0.5031, 0.5058], ["O", 0.8691, 0.1385, 0.6616], ["Y", 0.6368, 0.7617, 0.4342], ["O", 0.2412, 0.7875, 0.648], ["Y", 0.2559, 0.8821, 0.7304], ["O", 0.421, 0.9883, 0.4832], ["Y", 0.5436, 0.1937, 0.4643], ["O", 0.8522, 0.8912, 0.7043], ["O", 0.4452, 0.2935, 0.3313], ["Y", 0.7652, 0.4855, 0.6377], ["O", 0.1587, 0.947, 0.4123], ["O", 0.2699, 0.6799, 0.7325], ["O", 0.3186, 0.3242, 0.7614], ["O", 0.0278, 0.117, 0.7558], ["Si", 0.9726, 0.9563, 0.7493], ["Y", 0.9623, 0.2604, 0.7354], ["O", 0.9254, 0.2159, 0.3959], ["Si", 0.2932, 0.928, 0.8698], ["O", 0.1453, 0.4007, 0.6737], ["O", 0.5015, 0.7084, 0.51], ["O", 0.765, 0.2436, 0.763], ["O", 0.425, 0.0146, 0.9094], ["O", 0.0043, 0.665, 0.4509], ["O", 0.3658, 0.2253, 0.4255], ["O", 0.7908, 0.5215, 0.3641], ["Y", 0.7367, 0.0397, 0.3682], ["O", 0.3441, 0.5762, 0.8308], ["Si", 0.4206, 0.3596, 0.3851], ["O", 0.8106, 0.8083, 0.551], ["O", 0.7815, 0.6812, 0.4391], ["Si", 0.7168, 0.5254, 0.4189], ["O", 0.8836, 0.0695, 0.2943], ["Si", 0.3455, 0.6439, 0.5353], ["O", 0.5037, 0.9713, 0.7192], ["O", 0.1811, 0.7805, 0.8914], ["Y", 0.2541, 0.0786, 0.3429], ["O", 0.3935, 0.0177, 0.3167], ["O", 0.1316, 0.8984, 0.526], ["O", 0.8304, 0.318, 0.3105], ["O", 0.7494, 0.2698, 0.6161], ["O", 0.9708, 0.3824, 0.4717], ["O", 0.8743, 0.9274, 0.3775], ["O", 0.3071, 0.7604, 0.5296], ["Y", 0.6985, 0.6857, 0.7369], ["O", 0.6248, 0.031, 0.2853], ["Y", 0.3592, 0.2274, 0.8273], ["Y", 0.886, 0.1584, 0.4879], ["O", 0.4491, 0.422, 0.8782], ["Y", 0.0107, 0.2949, 0.3042], ["O", 0.5019, 0.9859, 0.6042], ["Y", 0.8677, 0.3825, 0.398], ["O", 0.4229, 0.4252, 0.5635], ["Y", 0.2193, 0.8096, 0.4561], ["Y", 0.1045, 0.5749, 0.6529], ["Y", 0.8141, 0.922, 0.6217], ["O", 0.3556, 0.896, 0.8156], ["O", 0.0382, 0.4599, 0.2465], ["O", 0.0482, 0.6557, 0.3286], ["Y", 0.2029, 0.0906, 0.484], ["Y", 0.984, 0.7626, 0.8548], ["Y", 0.9554, 0.7655, 0.3704], ["O", 0.1064, 0.9559, 0.7261], ["O", 0.8846, 0.5406, 0.8638], ["O", 0.3267, 0.048, 0.6565], ["Si", 0.1701, 0.6265, 0.3405], ["O", 0.7131, 0.9665, 0.4579], ["Y", 0.4497, 0.7905, 0.6695], ["Y", 0.1546, 0.3795, 0.4343], ["O", 0.1105, 0.1729, 0.3432], ["Y", 0.5435, 0.1359, 0.6642], ["O", 0.7134, 0.6359, 0.6547], ["Y", 0.5739, 0.9501, 0.5297], ["O", 0.9709, 0.5824, 0.5857], ["O", 0.9746, 0.3123, 0.5753], ["O", 0.5604, 0.4844, 0.4107], ["O", 0.9, 0.8545, 0.7992], ["O", 0.8442, 0.6897, 0.2857], ["O", 0.7078, 0.5252, 0.7813], ["Y", 0.609, 0.6273, 0.5779], ["Y", 0.5628, 0.1037, 0.7946], ["Y", 0.8861, 0.4807, 0.779], ["O", 0.731, 0.5263, 0.5535], ["O", 0.0665, 0.4448, 0.7844], ["Y", 0.1978, 0.3734, 0.586], ["Y", 0.5914, 0.2091, 0.3083], ["Si", 0.9763, 0.025, 0.3301], ["O", 0.5031, 0.6563, 0.7176], ["O", 0.0643, 0.7101, 0.7844], ["Y", 0.9229, 0.7138, 0.5243], ["O", 0.7276, 0.4165, 0.4571], ["O", 0.9163, 0.497, 0.693], ["Si", 0.8424, 0.1996, 0.6082], ["Y", 0.8792, 0.5175, 0.2727], ["Y", 0.8484, 0.4064, 0.5312], ["O", 0.2548, 0.2283, 0.6173], ["O", 0.2657, 0.6565, 0.2882], ["O", 0.409, 0.1372, 0.7556], ["O", 0.6066, 0.8107, 0.6126], ["O", 0.6488, 0.1835, 0.3899], ["O", 0.098, 0.4714, 0.3637], ["O", 0.2196, 0.014, 0.8552], ["Y", 0.3038, 0.5019, 0.7441], ["Y", 0.2943, 0.9317, 0.5838], ["O", 0.3231, 0.4201, 0.384], ["O", 0.1027, 0.2067, 0.4936], ["Y", 0.2558, 0.1653, 0.7023], ["O", 0.2741, 0.7354, 0.3844], ["O", 0.5249, 0.317, 0.6325], ["H", 0.8771, 0.7682, 0.2632], ["H", 0.1311, 0.5353, 0.2469], ["H", 0.6079, 0.4253, 0.2531], ["H", 0.6987, 0.0369, 0.2643], ["H", 0.7413, 0.7546, 0.8951], ["H", 0.4768, 0.1111, 0.9], ["H", 0.3851, 0.5317, 0.8498], ["H", 0.4148, 0.4267, 0.913]]}, "definitions": "The barrier for holes is the channel's valence edge less the insulator's, and that for electrons is the insulator's conduction edge less the channel's. By our own rule, the glass's valence edge passes over one filled level for every 20 anions, which in oxides usually puts it 0.2 to 0.7 eV under the highest, and with nitrogen can put it further. Its conduction edge passes over up to as many empty levels that are spread over fewer than ten atoms.", "run_times": ["r²SCAN and HSE06 on the channel in our DFT code, 2 runs (3 to 12 atoms): 10 to 58 s each on 16 vCPUs (AMD EPYC).", "melt, quench and vibrations of the glass with PET-MAD, 6 runs (104 atoms): 2,905 to 3,006 s each on 4 vCPUs (AMD EPYC).", "r²SCAN relaxation of the glass in our DFT code, 6 runs (104 atoms): 149 to 583 s each on 16 vCPUs (AMD EPYC, Intel Xeon).", "levels of the glass in our DFT code, once with HSE06 and twice with dielectric-dependent PBE0, 6 runs (104 atoms): 224 to 432 s each on 16 vCPUs (AMD EPYC, Intel Xeon).", "melt and quench of the film with PET-MAD, 16 runs (129 atoms): 1,687 to 2,812 s each on 4 vCPUs (AMD EPYC).", "relaxation of the sheet on the film with PET-MAD and D3, 16 runs (165 atoms): 258 to 658 s each on 4 vCPUs (AMD EPYC, Intel Xeon).", "r²SCAN+rVV10 relaxation of the stack in our DFT code, 16 runs (165 atoms): 58 to 245 s each on 16 vCPUs (AMD EPYC, Intel Xeon)."]}